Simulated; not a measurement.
{"formula": "RhPd6Zn5", "space_group": "Cmmm", "property": "relaxed structure and formation energy", "method": {"name": "r²SCAN", "program": "dft", "known_error": "On alloys and other crystals with few anions or none in our tests, it missed measured formation enthalpies by 0.05 eV per atom and volumes by 1.5% on average. Its competing phases and elements may have used any of our builds. Put on one zero, their energies agreed within 0.13 meV per atom in nine of ten, but about one magnetic run in fifty ended in another state."}, "notes": ["A learned potential took the relaxation's first steps, and DFT finished it. No distortion of lower symmetry was looked for, except any that an order of spins or orbitals brings, so the crystal may be unstable against one.", "The hull is built from a list of measured and predicted phases of these elements, in the same method. Most of those were relaxed by a learned potential and then loosely by DFT, which in a few left the potential's cell as it was.", "In our tests the cohesive energies of 22 transition metals missed by 0.4 eV per atom on average, and a compound carries its elements' errors in proportion.", "The states at the Fermi level are averaged over about 0.1 eV.", "A label such as Pd1 counts that element's sites, in the structure's order.", "The formation energy is relative to fcc Rh, fcc Pd (ferromagnetic in r²SCAN, unlike the real metal; the moments lower that metal by about 10 meV per Pd atom) and hcp Zn.", "Our list of phases has no other structure of this formula, so none was compared."], "structure": {"cell": {"a": 4.064, "b": 12.245, "c": 6.796}, "sites": [["Rh", "2a", 0, 0, 0], ["Pd", "4l", 0, 0.5, 0.2687], ["Pd", "8n", 0, 0.17, 0.2541], ["Zn", "2d", 0, 0, 0.5], ["Zn", "4i", 0, 0.3458, 0], ["Zn", "4j", 0, 0.3331, 0.5]], "relaxed_in": "r²SCAN", "before_relaxation": {"source": "a calculated one from the Alexandria database", "space_group": "Cmmm", "cell": {"a": 4.113, "b": 12.341, "c": 6.892}, "sites": [["Rh", "2a", 0, 0, 0], ["Pd", "4l", 0, 0.5, 0.2668], ["Pd", "8n", 0, 0.17, 0.2537], ["Zn", "2d", 0, 0, 0.5], ["Zn", "4i", 0, 0.3451, 0], ["Zn", "4j", 0, 0.3333, 0.5]]}}, "values": {"formation_energy_eV_per_atom": -0.467, "energy_above_hull_meV_per_atom": 63, "cohesive_energy_eV_per_atom": 3.58, "band_gap_eV": 0.0, "states_at_fermi_level_per_eV_per_atom": 0.42, "unenhanced_sommerfeld_coefficient_mJ_per_K2_per_mol_of_atoms": 1.0, "density_g_per_cm3": 10.49, "volume_Å3_per_atom": 14.09, "magnetic_order": "none", "dimensions_of_bonding": 3, "is_polar": false, "nearest_neighbours_Å": {"Pd–Zn": 2.57, "Rh–Pd": 2.7}, "neighbours": {"Rh": "8 Pd (4 at 2.70 and 4 at 2.73 Å) and 4 Zn at 2.77 Å [cuboctahedron]", "Pd1": "6 Zn (2 at 2.57, 2 at 2.58 and 2 at 2.63 Å), 2 Rh at 2.73 Å and 4 Pd at 2.91 Å", "Pd2": "7 Zn at 2.60 to 2.76 Å, 1 Rh at 2.70 Å and 4 Pd (2 at 2.82 and 2 at 2.91 Å)", "Zn1": "8 Pd (4 at 2.57 and 4 at 2.67 Å) and 4 Zn at 2.88 Å [distorted cuboctahedron]", "Zn2": "8 Pd (2 at 2.63, 4 at 2.67 and 2 at 2.76 Å), 2 Rh at 2.77 Å and 2 Zn at 3.10 Å", "Zn3": "8 Pd (2 at 2.58, 2 at 2.60 and 4 at 2.63 Å) and 4 Zn at 2.88 Å [cuboctahedron]"}, "lowest_mixture_of_other_formulas": [{"formula": "Pd2Zn", "space_group": "Pnma", "share_of_atoms": 0.5, "formation_energy_eV_per_atom": -0.48, "structure_is_from": "the Materials Project"}, {"formula": "RhPd3Zn4", "space_group": "Pmmm", "share_of_atoms": 0.333, "formation_energy_eV_per_atom": -0.586, "structure_is_from": "Alexandria"}, {"formula": "RhPdZn2", "space_group": "P4/mmm", "share_of_atoms": 0.167, "formation_energy_eV_per_atom": -0.563, "structure_is_from": "OQMD"}], "energy_above_that_mixture_meV_per_atom": 63}, "notes_on_the_results": {"notes": ["No lower state came from starting with parallel or opposed spins."]}, "run_times": {"relaxation_and_ground_state": ["The learned potential PET-MAD, first guess at the structure, which DFT may not use (12 atoms): 11 s on 4 vCPUs (AMD EPYC).", "r²SCAN single point, 6 runs (12 atoms): from 21 s to 54 s (both of those: 192 k-points, spin-polarised, light settings) on 4 vCPUs, summing to 3.7 min.", "r²SCAN single point, 4 runs (24 atoms, 96 k-points, spin-polarised, light settings): 14 to 23 s each on 16 vCPUs (AMD EPYC), summing to 80 s.", "r²SCAN relaxation, 2 runs (12 atoms): 13 s (216 k-points, 6 steps) and 34 s (480 k-points, 5 steps) on 16 vCPUs.", "r²SCAN single point with band energies (12 atoms, 300 k-points, bands at 244 k-points): 28 s on 16 vCPUs (Intel Xeon).", "Together these used 57 vCPU-minutes."]}}